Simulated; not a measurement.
{"formula": "Tl5NpO6", "space_group": "C2/m", "property": "band gap", "method": {"name": "HSE06, without phonons or spin–orbit coupling, but for the values that name the coupling", "program": "dft", "known_error": "In our three tests on gaps that end in an empty f level, HSE06 without spin–orbit coupling lay 0 to 1.1 eV above the measured optical gap."}, "notes": ["The change that spin–orbit coupling makes to the gap is from HSE06 made self-consistent with it."], "structure": {"cell": {"a": 6.759, "b": 11.579, "c": 6.356, "beta": 108.58}, "sites": [["Tl", "2a", 0, 0, 0], ["Tl", "4g", 0, 0.3398, 0], ["Tl", "4h", 0, 0.1667, 0.5], ["Np", "2d", 0, 0.5, 0.5], ["O", "4i", 0.3304, 0, 0.732], ["O", "8j", 0.1859, 0.3796, 0.6788]], "relaxed_in": "r²SCAN", "starting_structure": "a calculated one from the Alexandria database"}, "values": {"band_gap_eV": 2.1, "gap_type": "direct", "valence_top_at": "Γ", "conduction_bottom_at": "Γ", "least_direct_gap_eV": 2.1, "band_gap_with_spin_orbit_eV": 1.92, "least_direct_gap_with_spin_orbit_eV": 1.92}, "ground_state": {"method": "r²SCAN", "program": "dft", "energy_above_hull_meV_per_atom": 60, "band_gap_eV": 0.98, "band_gap_with_spin_orbit_eV": 0.85, "magnetic_order": "none"}, "notes_on_the_results": {"notes": ["The coupling changes the ground state's gap by at most a third, and on average narrows its direct gaps by under a third of the least one, so the bands are taken not to be inverted by it."]}, "run_times": {"this_property": ["HSE06 single point with band energies, 3 runs (12 atoms): from 76 s (80 k-points, bands at 4 k-points) to 7.6 min (40 k-points, bands at 3 k-points) on 16 vCPUs, summing to 10 min.", "HSE06+SOC single point (12 atoms, 40 k-points): 36 min on 16 vCPUs (Intel Xeon).", "Together these used 12 vCPU-hours."]}}